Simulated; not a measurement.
{"formula": "K6MgO4", "space_group": "P6_3mc", "property": "dielectric response", "method": {"name": "r²SCAN perturbation theory, at 0 K", "program": "dft", "known_error": "In our tests against measurements, in r²SCAN, electronic permittivities of main-group and closed-shell compounds were typically 4% too high (65 crystals), and static ones under 20 were 4% off (85, mostly measured at room temperature)."}, "notes": ["The indices and the reflectance, at normal incidence, hold well below the gap and above the vibrations, and the polarisability is by Clausius and Mossotti's relation. A single permittivity is a mean over directions, and the single index and the reflectance follow from the mean electronic permittivity. The principal indices are listed lowest first, and the birefringence is their spread.", "Tensors have x along a and y in the plane of a and b, and a Born tensor is that of the atom at its site's listed position, with a row for each direction of the field. An element's sites are numbered in the structure's order.", "The listed frequencies are harmonic, at Γ and transverse, with each degenerate set given once. Stability away from Γ wasn't calculated.", "The static permittivity is for a cell that keeps its shape, so it leaves out any part from a piezoelectric strain.", "The remaining notes are on the crystal's structure and ground state.", "The gap in r²SCAN is typically 20 to 30% too narrow, by our tests."], "values": {"static_permittivity": 8.59, "electronic_permittivity": 2.93, "ionic_permittivity": 5.66, "refractive_index": 1.71, "principal_refractive_indices": [1.708, 1.708, 1.72], "birefringence": 0.012, "reflectance_below_the_gap": 0.069, "electronic_polarisability_Å3_per_formula_unit": 19.0, "static_permittivity_tensor": [[8.72, 0, 0], [0, 8.72, 0], [0, 0, 8.31]], "electronic_permittivity_tensor": [[2.92, 0, 0], [0, 2.92, 0], [0, 0, 2.96]], "born_charges_e": [{"site": "K1", "mean": 1.07, "tensor": [[1.05, 0.04, -0.03], [0.04, 1.09, 0.02], [-0.04, 0.02, 1.05]]}, {"site": "K2", "mean": 1.06, "tensor": [[1.07, -0.1, -0.04], [-0.1, 0.95, 0.02], [-0.06, 0.03, 1.15]]}, {"site": "Mg", "mean": 1.65, "tensor": [[1.69, 0, 0], [0, 1.69, 0], [0, 0, 1.58]]}, {"site": "O1", "mean": -1.98, "tensor": [[-1.89, 0, 0], [0, -1.89, 0], [0, 0, -2.18]]}, {"site": "O2", "mean": -2.01, "tensor": [[-2.02, 0, -0.08], [0, -2.02, 0.05], [-0.08, 0.04, -2.0]]}], "infrared_active_frequencies_cm-1": [93, 118, 126, 128, 149, 161, 170, 185, 204, 218, 219, 285, 309, 341, 431, 437, 459], "permittivity_that_each_adds": [0.01, 0.02, 0.39, 0.08, 0.29, 0.11, 0.04, 1.42, 1.17, 1.02, 0.33, 0.01, 0.07, 0.11, 0.41, 0.03, 0.15], "other_optical_frequencies_cm-1": [78, 90, 98, 107, 111, 111, 125, 135, 138, 145, 168, 175, 177, 194, 196, 208, 212, 215, 229, 264, 358, 366, 422, 441, 464], "highest_polar_longitudinal_frequency_cm-1": 516}, "structure": {"cell": {"a": 8.451, "c": 6.571}, "sites": [["K", "6c", 0.1444, 0.8556, 0], ["K", "6c", 0.4645, 0.5355, 0.322], ["Mg", "2b", "1/3", "2/3", 0.717], ["O", "2b", "1/3", "2/3", 0.0219], ["O", "6c", 0.2016, 0.7984, 0.6172]], "relaxed_in": "r²SCAN", "starting_structure": "a calculated one from the Materials Project"}, "ground_state": {"method": "r²SCAN", "program": "dft", "energy_above_hull_meV_per_atom": 0, "magnetic_order": "none"}, "notes_on_the_results": {"notes": ["Of the 5.66 that the ions add to the mean permittivity, 1.42 comes from the vibration at 185 cm⁻¹ (kinetic energy 63% K and 32% O), 1.17 from that at 204 cm⁻¹ (64% K and 35% O) and 1.02 from that at 218 cm⁻¹ (47% K and 44% O). The lowest vibration that adds 0.1 or more is at 126 cm⁻¹ (88% K), and adds 0.39. The polar vibrations' mean frequency, weighted by what each adds and taken over inverse squares, is 193 cm⁻¹.", "The lowest optical vibration's kinetic energy is 100% K, and the highest one's 70% O and 29% Mg."]}, "run_times": {"this_property": ["r²SCAN DFPT Γ-point phonons, permittivity and Born charges with their ground state (22 atoms, 4×4×4 k-mesh, further k-points of its own for the field's response): 73 s on 16 vCPUs (AMD EPYC)."]}}